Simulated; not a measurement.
{"formula": "LaAlO3", "space_group": "Cmcm", "property": "point defect", "of": {"defect": "O vacancy", "site": ["O", "8f", 0, 0.3118, 0.0911]}, "method": {"name": "r²SCAN supercell at one k-point, searched from several starting structures in PBEsol, corrected for its size, and set against HSE06's band edges", "program": "VASP 6.6.1, with our DFT code for the band edges and the permittivity, and pydefect 0.10.1 for the correction", "known_error": "Seven anion vacancies' levels were 0.6 eV from measured ones on average; formation energies were 0.5 eV off for Schottky and Frenkel pairs, nearly all in halides, and a like calculation of neutral oxygen vacancies was 0.8 eV off."}, "notes": ["The remaining notes are on the crystal's structure and ground state.", "The gap in r²SCAN is typically 20 to 30% too narrow, by our tests."], "caution": "Some of these results are doubtful; see the notes after them.", "values": {"host_band_gap_eV": 6.08, "stable_charges": [2, 1, 0, -1, -2], "transition_levels": [{"charges": "+2/+1", "above_valence_band_eV": 2.69, "below_conduction_band_eV": 3.39}, {"charges": "+1/0", "above_valence_band_eV": 3.81, "below_conduction_band_eV": 2.27}, {"charges": "0/-1", "above_valence_band_eV": 5.68, "below_conduction_band_eV": 0.4}, {"charges": "-1/-2", "above_valence_band_eV": 6.03, "below_conduction_band_eV": 0.05}], "formation_energy_with_fermi_level_at_valence_band_top_eV": {"+2": -5.51, "+1": -2.83, "0": 0.98, "-1": 6.67, "-2": 12.7}, "formation_energy_with_fermi_level_in_mid_gap_eV": 0.22, "growth_for_these_energies": {"favours_the_defect": "most", "chemical_potentials_from_elements_at_0_K_eV": {"O": -5.47}, "in_equilibrium_with": ["solid La₄Al₂O₉ from the Materials Project", "solid LaAl₃ from the Materials Project"]}, "opposite_growth": {"chemical_potentials_from_elements_at_0_K_eV": {"O": -1.1}, "in_equilibrium_with": ["O₂ gas at 1000 K and 1 bar"], "adds_to_formation_energy_eV": 4.37}, "unpaired_electrons": {"+2": 0, "+1": 1, "0": 0, "-1": 1, "-2": 2}, "capture_of_a_carrier": {"charge_before": 2, "captures": "electron", "zero_phonon_line_eV": 3.39, "relaxation_energy_eV": 1.49, "mean_phonon_energy_meV": 51, "huang_rhys_factor": 29.1, "classical_barrier_to_nonradiative_capture_eV": 0.61, "emission_peak_if_radiative_eV": 1.9, "emission_width_at_300_K_eV": 0.75}}, "structure": {"cell": {"a": 12.304, "b": 7.095, "c": 10.177}, "sites": [["La", "4a", 0, 0, 0], ["La", "8e", 0.3292, 0, 0], ["Al", "4c", 0, 0.406, 0.25], ["Al", "8g", 0.1289, 0.7944, 0.25], ["O", "4c", 0, 0.9042, 0.25], ["O", "8f", 0, 0.3118, 0.0911], ["O", "8g", 0.1191, 0.5458, 0.25], ["O", "16h", 0.1773, 0.1565, 0.5936]], "relaxed_in": "r²SCAN", "starting_structure": "a calculated one from the Alexandria database"}, "ground_state": {"method": "r²SCAN", "program": "our DFT code", "energy_above_hull_meV_per_atom": 50, "magnetic_order": "none"}, "notes_on_the_results": {"notes": ["Charges from +2 to −2 were calculated, in a supercell of 90 atoms whose images lie 10.2 Å apart. There, at one mean-value k-point, away from Γ, VASP relaxed eleven defect structures with PBEsol, and then, with r²SCAN, the best at each charge that the defect held. A relaxation stops, often at its first step in the second functional, once it is predicted to gain under 4 meV more in the first or 8 meV in the second, and that gain is counted. One that runs out of steps may have up to 50 meV left. The size correction (after Kumagai and Oba) uses a static permittivity of 10.8 to 15.0 by axis. Of three sites it is on the one that is lowest at a charge of +2, by 0.39 and 0.39 eV in PBEsol. Its other charges were started only there, and on another site its levels may differ. Of the four sites that O has, only three were calculated.", "Aligned by the mean electrostatic potential, HSE06's valence-band top lies 0.75 eV below r²SCAN's, and its conduction-band bottom 0.31 eV above r²SCAN's, whose gap is 5.02 eV with the supercell's settings. Unless it is said below, a deep level stays put while those edges move, so its depth changes by that edge's shift.", "At a charge of +2, its nearest Al (at first 1.75 Å away) moves about 0.4 Å outwards. At a charge of +1, with one unpaired electron and 32% of the atoms' spin on one Al, its nearest Al (at first 1.75 Å away) moves about 0.05 Å outwards. At a charge of 0, its nearest Al (at first 1.75 Å away) moves about 0.1 Å inwards. At a charge of −1, with one unpaired electron and 76% of the atoms' spin on three La, its nearest Al (at first 1.75 Å away) moves about 0.1 Å inwards. At a charge of −2, with two unpaired electrons and 66% of the atoms' spin on three La, its nearest Al (at first 1.75 Å away) moves about 0.15 Å inwards.", "At a charge of +2 the defect can capture an electron from the conduction-band bottom, which frees 3.39 eV. The atoms then move, by 3.5 amu^½ Å in mass-weighted distance, and give 1.49 eV to phonons, so the emission peaks at 1.90 eV. Of that relaxation, 0.42 eV is the correction for the cell's size, mostly for the ions' polarisation beyond it. The motion and its forces are only those within the cell. By the forces that set off that motion, the phonons' mean energy is 51 meV, and so the Huang–Rhys factor is 29. That makes the band 0.65 eV wide at half its height in the cold, and 0.75 eV at 300 K. The two states' parabolas cross 0.61 eV up, which is the classical barrier to capture without light. Any error in HSE06's gap passes into these energies. Stiff modes rule the phonons' mean energy, so the Huang–Rhys factor is a lower bound. In our tests in GaN, this method's emission peaks were 0.15 to 0.9 eV too low.", "Much of the conduction-band bottom lies on La, whose 4f levels r²SCAN misplaces, so the defect's levels are less sure than usual. That near the conduction-band bottom, and at so high a charge, (−1/−2) may not lie in the gap at all, given the error of the correction for the cell's size.", "O₂ is taken as no richer than at 1000 K and 1 bar, and all else is at 0 K. With the Fermi level less than 2.83 eV above the valence-band top its energy is below zero, so it would form until it had pushed the Fermi level back.", "The level (−1/−2) lies inside r²SCAN's own conduction band, and would leave the gap if it moved with that edge to HSE06's. Each charge's spin was chosen at a k-point that splits degenerate levels, and in PBEsol unless another came close there, so a higher one may be the true one. HSE06 often makes so wide a gap too narrow, by a few tenths of an eV or, in the widest, by over 2 eV, so levels may lie further from one edge or both than is given, and one just inside the true gap may be missed. The edges' error also passes into the formation energies of charged states, and of those with a shallow or localised carrier.", "The remaining notes are on the crystal's structure and ground state.", "The crystal lies 50 meV per atom above another structure of this formula, a measured one (COD 1521190) in space group R-3c."]}, "run_times": {"this_property": ["Our DFT code, r²SCAN single point (30 atoms, 24 k-points): 14 s on 4 vCPUs (AMD EPYC).", "Our DFT code, HSE06 single point with band energies (30 atoms, 18 k-points, bands at 1 k-point): 3.4 min on 16 vCPUs (AMD EPYC).", "Our DFT code, r²SCAN single point with band energies (30 atoms, 48 k-points, bands at 4 k-points): 19 s on 4 vCPUs (AMD EPYC).", "Our DFT code, r²SCAN DFPT Γ-point phonons, permittivity and Born charges with their ground state (30 atoms, 24 k-points, further k-points of its own for the field's response): 66 s on 16 vCPUs (AMD EPYC).", "pydefect, finite-size charge corrections, 16 runs: 2 to 3 s each on 4 vCPUs (AMD EPYC), summing to 43 s.", "Its runs, timed or not, include those on the perfect crystal, and any on an element, but not those behind its hull of competing phases."]}}